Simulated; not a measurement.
{"formula": "ZrPd9Sn2", "space_group": "P4/mmm", "property": "plasma frequency and Fermi velocity", "method": {"name": "r²SCAN", "program": "The DFT code and BoltzTraP2 26.3.1", "known_error": "In our tests on 28 metals, its plasma frequencies missed the measured ones by 13% in the median and were mostly too high, most of all in the magnets Fe and FeSn, at 1.7 and 2.6 times the measured."}, "notes": ["BoltzTraP2 interpolated the bands from 270 irreducible k-points. The sums over the Fermi surface are at 300 K, without spin–orbit coupling. The plasma frequency is Drude's, unscreened. All electrons are taken to have one mean free path λ, which isn't calculated. Correlations that make electrons heavier are left out."], "structure": {"cell": {"a": 4.004, "c": 11.986}, "sites": [["Zr", "1a", 0, 0, 0], ["Pd", "1c", 0.5, 0.5, 0], ["Pd", "2e", 0, 0.5, 0.5], ["Pd", "2h", 0.5, 0.5, 0.3333], ["Pd", "4i", 0, 0.5, 0.1646], ["Sn", "2g", 0, 0, 0.3339]], "relaxed_in": "r²SCAN", "starting_structure": "a calculated one from the Alexandria database"}, "values": {"plasma_frequency_eV": 2.93, "rms_fermi_velocity_1e5_m_per_s": 5.09, "resistivity_times_mean_free_path_1e-16_ohm_m2": 30.2, "lowest_plasma_frequency_eV": 2.67, "highest_plasma_frequency_eV": 3.05, "resistivity_times_mean_free_path_along_best_axis_1e-16_ohm_m2": 28.2, "resistivity_times_mean_free_path_along_worst_axis_1e-16_ohm_m2": 35.2}, "ground_state": {"method": "r²SCAN", "program": "dft", "energy_above_hull_meV_per_atom": 0, "magnetic_order": "none"}, "notes_on_the_results": {"notes": ["The plasma frequency is 3.05 eV in the ab plane and 2.67 along c, with a root mean square of 2.93. On their own k-mesh, these sums have 0.20 states per eV and atom at the Fermi level.", "The resistivity times λ is 28.2 × 10⁻¹⁶ Ω m² in the ab plane and 35.2 along c, with a harmonic mean of 30.2."]}, "run_times": {"this_property": ["r²SCAN single point with band energies (12 atoms, 256 k-points, bands at 50 k-points): 30 s on 4 vCPUs (AMD EPYC).", "r²SCAN single point with band energies, 4 runs (12 atoms, 256 k-points): from 13 s (bands at 115 k-points) to 27 s (bands at 320 k-points) on 16 vCPUs (AMD EPYC), summing to 80 s.", "BoltzTraP2, band interpolation and Boltzmann transport, 3 runs (12 atoms, 10 bands): from 4 s (50 irreducible k-points) to 5 s (270 irreducible k-points) on 4 vCPUs (AMD EPYC), summing to 13 s.", "Together these used 24 vCPU-minutes."]}}